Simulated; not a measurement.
{"formula": "MnGeP2", "space_group": "I-42d", "property": "relaxed structure and ground state", "method": {"name": "MS2", "program": "VASP 6.6.1", "in_general": "The crystal is relaxed with density functional theory in VASP, a plane-wave PAW code, using MS2, a meta-GGA functional, with spin. DFT starts from a learned potential's guess (PET-MAD or PET-OMat) where that lies near the starting structure, and from the starting structure too where the guess goes far. A few collinear magnetic orders are tried wherever a moment survives, and the relaxation keeps the starting symmetry unless such an order lowers it. All this is at 0 K, for perfectly ordered crystals, without zero-point energy, spin–orbit coupling, a Hubbard U or long-range dispersion forces. VASP gives the energies, forces and stresses, and our own optimiser moves the atoms and the cell, with the stress corrected for the finite cutoff. In our tests, runs on one structure settled in states up to 0.17 eV per atom apart, and volumes were up to 8% too small."}, "structure": {"cell": {"a": 5.554, "c": 10.531}, "sites": [["Mn", "4a", 0, 0, 0], ["Ge", "4b", 0, 0, 0.5], ["P", "8d", 0.2637, 0.25, 0.125]], "relaxed_in": "MS2", "starting_structure": "a calculated one from the Alexandria database", "before_relaxation": {"space_group": "I-42d", "cell": {"a": 5.5, "c": 10.689}, "sites": [["Mn", "4a", 0, 0, 0], ["Ge", "4b", 0, 0, 0.5], ["P", "8d", 0.2387, 0.25, 0.125]]}}, "values": {"volume_Å3_per_atom": 20.31, "density_g_per_cm3": 3.87, "formation_energy_eV_per_atom": -0.156, "band_gap_eV": 1.14, "least_direct_gap_eV": 1.32, "magnetic_order": "antiferromagnetic", "net_spin_moment_μB_per_formula_unit": 0.0, "largest_atomic_spin_moment_μB": 3.83}, "notes_on_the_results": {"notes": ["Relaxed MnGeP₂: space group I-42d, 8 atoms in the primitive cell, 20.31 Å³ per atom, 3.87 g/cm³", "Neighbours: Mn has 4 P at 2.41 Å [MnP₄ tetrahedron, angles 107 to 114°]. Ge has 4 P at 2.32 Å [GeP₄ tetrahedron]. P has 2 Ge at 2.32 Å and 2 Mn at 2.41 Å. The shortest Mn–Mn distance is 3.83 Å, Mn–Ge 3.83 Å and Ge–Ge 3.83 Å.", "Formation energy: −0.156 eV per atom, from antiferromagnetic distorted δ-Mn (space group I4/mmm, not its usual form), Ge (space group Fd-3m) and black P (space group Cmce; measured enthalpies usually start from red P or else from white P, which lies higher).", "Magnetism: antiferromagnetic, with no net moment. Spins are opposed in all of the Mn–Mn pairs at 3.83 Å. The spins form alternating (001) layers, 2.6 Å apart. The moments within atomic spheres, whose radii are about 0.4 of each atom's shortest bond and so grow with it, are Mn ±3.83 μB.", "This is the lowest state found from six collinear starts. On the structure relaxed from parallel spins, rougher runs with fewer k-points give the states these energies in meV per Mn, by the share of Mn–Mn pairs that are opposed: this order (all at 3.87 Å and none at 5.60 Å), −207; 3/4 at 3.87 Å and half at 5.60 Å, −167; half at 3.87 Å and all at 5.60 Å, −115; half at 3.87 Å and none at 5.60 Å, −115; parallel, 0. With each relaxed and with the full k-points, this state lies 226 meV per Mn below parallel spins. The list leaves out further states, from −79 up. In the list, the state at 0 is a metal.", "Band gap (MS2): 1.14 eV, indirect, from Γ to the zone-boundary point k = (0, 0, 1). The least direct gap is 1.32 eV, at a point near k = (0.15, 0.02, 1). Here k is in the reciprocal axes of the conventional cell."]}, "run_times": {"this_calculation": ["The learned potential PET-OMat, first guess at the structure, which DFT may not use (8 atoms): 13 s on 4 vCPUs (AMD EPYC).", "VASP, MS2 single point, 4 runs (8 atoms, spin-polarised, light settings): from 3.7 min (32 k-points) to 7.3 min (147 k-points) on 4 vCPUs (AMD EPYC), summing to 25 min.", "VASP, MS2 single point, 6 runs (spin-polarised): from 3.7 min (8 atoms, 147 k-points) to 14 min (16 atoms, 64 k-points, light settings) on 16 vCPUs, summing to 51 min.", "The learned potential PET-OMat, finite-difference Hessian to precondition DFT's relaxation, 3 runs: from 7 s to 9 s (both of those: 8 atoms) on 4 vCPUs (AMD EPYC), summing to 24 s.", "VASP, MS2 relaxation, 3 runs (spin-polarised): from 13 min (8 atoms, 32 k-points, 4 steps) to 35 min (16 atoms, 32 k-points, 5 steps) on 16 vCPUs (AMD EPYC), summing to 67 min.", "VASP, MS2 single point with band energies (8 atoms, 147 k-points, bands at 167 k-points, spin-polarised): 21 min on 16 vCPUs (Intel Xeon).", "Together these used 38 vCPU-hours."]}}